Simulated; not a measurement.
{"formula": "C8H6CdCl2N4", "space_group": "Cmcm", "property": "electric field gradients and quadrupole couplings", "method": {"name": "r²SCAN+rVV10", "program": "dft", "known_error": "In our tests on 74 crystals, 83 quadrupole couplings of various elements lay typically 10% from the measured ones, and within 25% four times in five, though small ones can be far off."}, "notes": ["The gradients are for atoms at rest. Vzz is the tensor's principal value of largest size. A coupling is the size of eQVzz/h, for the isotope's tabulated quadrupole moment Q (Stone, IAEA, INDC(NDS)-0833, 2021). A site's number counts its element's sites in the structure's order.", "Our tests had no ²H, and no ¹⁴N in a molecule. Where water or a CH₃, NH₃ or NH₄ group turns, a measured coupling is an average, and can be far smaller.", "The remaining notes are on the crystal's structure and ground state.", "The gap in r²SCAN+rVV10 is typically 20 to 30% too narrow, by our tests."], "values": {"sites": {"Cd": {"Vzz_1e21_V_per_m2": -5.59, "asymmetry": 0.07}, "C1": {"Vzz_1e21_V_per_m2": 3.22, "asymmetry": 0.43}, "C2": {"Vzz_1e21_V_per_m2": 4.02, "asymmetry": 0.15}, "C3": {"Vzz_1e21_V_per_m2": 3.23, "asymmetry": 0.56}, "C4": {"Vzz_1e21_V_per_m2": 3.53, "asymmetry": 0.66}, "N1": {"Vzz_1e21_V_per_m2": -8.81, "asymmetry": 0.07, "isotope": "14N", "quadrupole_coupling_size_MHz": 4.36, "highest_NQR_line_MHz": 3.35}, "N2": {"Vzz_1e21_V_per_m2": -11.5, "asymmetry": 0.03, "isotope": "14N", "quadrupole_coupling_size_MHz": 5.69, "highest_NQR_line_MHz": 4.31}, "H1": {"Vzz_1e21_V_per_m2": 2.73, "asymmetry": 0.12, "isotope": "2H", "quadrupole_coupling_size_MHz": 0.189, "highest_NQR_line_MHz": 0.147}, "H2": {"Vzz_1e21_V_per_m2": 2.77, "asymmetry": 0.06, "isotope": "2H", "quadrupole_coupling_size_MHz": 0.191, "highest_NQR_line_MHz": 0.146}, "H3": {"Vzz_1e21_V_per_m2": 2.86, "asymmetry": 0.06, "isotope": "2H", "quadrupole_coupling_size_MHz": 0.197, "highest_NQR_line_MHz": 0.151}, "Cl": {"Vzz_1e21_V_per_m2": -7.29, "asymmetry": 0.25, "Vzz_axis": "along a", "isotope": "35Cl", "quadrupole_coupling_size_MHz": 14.4, "highest_NQR_line_MHz": 7.27}}}, "structure": {"cell": {"a": 11.688, "b": 11.552, "c": 7.421}, "sites": [["Cd", "4c", 0, 0.0103, 0.25], ["C", "8g", 0.063, 0.4893, 0.25], ["C", "8g", 0.1269, 0.3881, 0.25], ["C", "8g", 0.1262, 0.5929, 0.25], ["C", "8g", 0.2452, 0.3984, 0.25], ["N", "8g", 0.2015, 0, 0.25], ["N", "8g", 0.2394, 0.5982, 0.25], ["H", "8g", 0.0844, 0.6766, 0.25], ["H", "8g", 0.0894, 0.3025, 0.25], ["H", "8g", 0.2003, 0.8229, 0.25], ["Cl", "8f", 0, 0.161, 0.5091]], "relaxed_in": "r²SCAN+rVV10", "starting_structure": "a measured one from the Crystallography Open Database"}, "ground_state": {"method": "r²SCAN+rVV10", "program": "dft", "energy_above_hull_meV_per_atom": 308, "magnetic_order": "none"}, "notes_on_the_results": {"notes": ["By Löwdin's projections, Cl's p orbital along the axis of Vzz holds 1.97 electrons, and the two across it 1.87 each on average. These counts move charge from anions to cations, so they compare only between sites with like neighbours, and to about 0.03 electron. In our tests an imbalance of under 0.2 electron followed the gradient poorly."]}, "run_times": {"this_property": ["r²SCAN+rVV10 single point with electric field gradients (42 atoms, 96 k-points): 17 s on 16 vCPUs (AMD EPYC).", "r²SCAN+rVV10 single point (42 atoms, 96 k-points): 19 s on 16 vCPUs (AMD EPYC).", "Together these used 9.6 vCPU-minutes."]}}